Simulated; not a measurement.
{"formula": "LiEuUF8", "space_group": "I-4", "property": "electric field gradients and quadrupole couplings", "method": {"name": "r²SCAN+U (U = 1 eV on uranium)", "program": "dft", "known_error": "In our tests on 74 crystals, none a known magnet or with a U, 83 quadrupole couplings lay typically 10% from the measured ones, but small ones can be far off, and in four salts with nearly degenerate d orbitals Fe's Mössbauer splittings were mostly 1.6 to 3 times too large."}, "notes": ["The gradients are for atoms at rest. Vzz is the tensor's principal value of largest size. A coupling is the size of eQVzz/h, for the isotope's tabulated quadrupole moment Q (Stone, IAEA, INDC(NDS)-0833, 2021). A site's number counts its element's sites in the structure's order.", "Spin–orbit coupling is left out, which can move the gradients at and beside Eu and U. In our tests it moved some heavy elements' by next to nothing, and Bi's in Bi₂Se₃ by over half.", "The remaining notes are on the crystal's structure and ground state.", "r²SCAN can make the volume of a compound of divalent Eu 5% too small. It also binds trivalent Eu too weakly, by about 0.6 eV for each Eu atom beyond its usual error, in our test against measurement.", "The ground state's moments on uranium are the spins alone, without the orbital moments that spin–orbit coupling brings. The real moments on uranium, and their order, may be quite different, or they may vanish.", "r²SCAN+U can choose the wrong magnetic order, or give one to a crystal that really has none."], "caution": "Some of these results are doubtful; see the notes after them.", "structure": {"cell": {"a": 5.308, "c": 11.126}, "sites": [["Li", "2a", 0, 0, 0], ["Eu", "2c", 0, 0.5, 0.25], ["U", "2b", 0, 0, 0.5], ["F", "8g", 0.17, 0.2025, 0.6582], ["F", "8g", 0.1669, 0.7234, 0.0749]], "relaxed_in": "r²SCAN+U (U = 1 eV on uranium)", "starting_structure": "a calculated one, made by putting other elements into a structure from the Materials Project or the Crystallography Open Database and relaxing it with the learned potential PET-OMat"}, "values": {"sites": {"Li": {"Vzz_1e21_V_per_m2": 0.12, "asymmetry": 0.18, "Vzz_axis": "along c", "isotope": "7Li", "quadrupole_coupling_size_MHz": 0.119, "highest_NQR_line_MHz": 0.06}, "Eu": {"Vzz_1e21_V_per_m2": null}, "U": {"Vzz_1e21_V_per_m2": null}, "F1": {"Vzz_1e21_V_per_m2": 3.87, "asymmetry": 0.48}, "F2": {"Vzz_1e21_V_per_m2": -3.42, "asymmetry": 0.98}}}, "ground_state": {"method": "r²SCAN+U", "program": "dft", "energy_above_hull_meV_per_atom": 46, "magnetic_order": "ferromagnetic", "kind_of_order_is_decided_in_this_method": false}, "notes_on_the_results": {"notes": ["In 10²¹ V/m², Vzz comes out as −3.6 (asymmetry 0.35) at Eu. That isn't given as a value, since the f shell isn't half full, and this calculation can't be relied on for which of its orbitals are filled.", "In 10²¹ V/m², Vzz comes out as −43.4 (asymmetry 0.10) at U. That isn't given as a value, since the f shell may be partly filled, and this calculation can't be relied on for which of its orbitals are filled.", "At F1 and F2, a coarser mesh of k-points may change the gradient by up to a quarter, or by 0.04 × 10²¹ V/m² where it is small.", "The gradients are those of the magnetic state, whose order, uneven filling of the orbitals or slight distortion can give a site a gradient or an asymmetry that the structure's symmetry forbids. Where it makes a site's atoms differ, the largest is given. Vzz runs from −3.42 to −3.29 at F2. An NQR line leaves out the hyperfine field of that order, which would split it.", "Where the asymmetry is near 1, Vzz's sign and axis say little.", "The remaining notes are on the crystal's structure and ground state.", "Its Eu has a moment of about 6 μB, which marks it as trivalent, or nearly so. The real trivalent ion has no moment in its ground state, since its orbital moment, which is left out here, cancels its spin. r²SCAN+U also puts its one empty majority-spin 4f level at or just above the Fermi level, which closes any real gap or makes it far too narrow.", "The magnetic order is undecided, since the lowest states are too close to rank with confidence.", "An order of the f orbitals strains the crystal by up to 0.9% and shifts atoms by up to 0.04 Å, which is averaged out in the structure that is given.", "The electrons with a U may settle in several states, and this is the lowest that a search found in this cell.", "The ground state's Fermi level lies less than 0.1 eV above a gap of about 0.4 eV, with 1 electron between them for every 11 atoms, and less than 0.1 eV below a gap of about 1.4 eV, with 1 hole between them for every 11 atoms. r²SCAN puts europium's filled 4f states too high, which often closes a gap, and then makes its magnetic order unreliable. In that functional the crystal's electrons nearly fill whole bands, so the real one may well be a semiconductor."]}, "run_times": {"this_property": ["r²SCAN+U single point with electric field gradients, with its SCF unconverged, 2 runs (11 atoms, spin-polarised): 8.5 min (640 k-points) and 14 min (1,400 k-points) on 16 vCPUs (Intel Xeon).", "r²SCAN+U single point with electric field gradients, 2 runs (11 atoms, spin-polarised): 8.1 min (640 k-points) and 13 min (1,400 k-points) on 16 vCPUs (Intel Xeon).", "Together these used 12 vCPU-hours."]}}